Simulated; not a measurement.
{"formula": "WCrRhIr", "space_group": "Pmmm", "property": "relaxed structure and formation energy", "method": {"name": "r²SCAN", "program": "dft", "known_error": "On magnetic metals in our tests, it missed measured formation enthalpies by 0.08 eV per atom and volumes by 2% on average. Its competing phases and elements may have used any of our builds. Put on one zero, their energies agreed within 0.13 meV per atom in nine of ten, but about one magnetic run in fifty ended in another state."}, "notes": ["A learned potential took the relaxation's first steps, and DFT finished it. No distortion of lower symmetry was looked for, except any that an order of spins or orbitals brings, so the crystal may be unstable against one.", "The values with spin–orbit coupling rest on a further run, with no atom moved and the spins started along c. All the others leave it out.", "The hull is built from a list of measured and predicted phases of these elements, in the same method. Most of those were relaxed by a learned potential and then loosely by DFT, which in a few left the potential's cell as it was.", "In our tests the cohesive energies of 22 transition metals missed by 0.4 eV per atom on average, and a compound carries its elements' errors in proportion.", "The states at the Fermi level are averaged over about 0.1 eV.", "Our list of phases has no other structure of this formula, so none was compared.", "r²SCAN puts the magnetic metals Cr, Fe and Co too low in energy beside many of their compounds, so one that has been made can seem unstable, most of all where that element is among its competing phases. In our tests, the formation energies of CoSb, Co₂P, Zr₂Co, HfCo₂, FeGe, FeSi and Cr₃Si lay about 0.1 to 0.2 eV per atom above measured ones, but those of Pt's alloys with Cr or Fe (CrPt₃, FePt, FePt₃ and Fe₃Pt) lay about as far below.", "r²SCAN can give a metal moments that are too large, or that the real one lacks, and can choose the wrong order."], "structure": {"cell": {"a": 3.781, "b": 3.83, "c": 3.863}, "sites": [["W", "1a", 0, 0, 0], ["Cr", "1g", 0, 0.5, 0.5], ["Rh", "1d", 0.5, 0, 0.5], ["Ir", "1f", 0.5, 0.5, 0]], "relaxed_in": "r²SCAN", "before_relaxation": {"source": "a calculated one from the Alexandria database", "space_group": "Pmmm", "cell": {"a": 3.832, "b": 3.844, "c": 3.848}, "sites": [["W", "1a", 0, 0, 0], ["Cr", "1g", 0, 0.5, 0.5], ["Rh", "1d", 0.5, 0, 0.5], ["Ir", "1f", 0.5, 0.5, 0]]}}, "values": {"formation_energy_eV_per_atom": -0.172, "energy_above_hull_meV_per_atom": 65, "cohesive_energy_eV_per_atom": 6.18, "band_gap_eV": 0.0, "states_at_fermi_level_per_eV_per_atom": 0.46, "unenhanced_sommerfeld_coefficient_mJ_per_K2_per_mol_of_atoms": 1.1, "density_g_per_cm3": 15.76, "volume_Å3_per_atom": 13.99, "magnetic_order": "antiferromagnetic", "kind_of_order_is_decided_in_this_method": true, "net_moment_μB_per_formula_unit": 0.0, "formation_energy_with_spin_orbit_eV_per_atom": -0.169, "band_gap_with_spin_orbit_eV": 0.0, "states_at_fermi_level_with_spin_orbit_per_eV_per_atom": 0.47, "dimensions_of_bonding": 3, "is_polar": false, "nearest_neighbours_Å": {"Cr–Rh": 2.69, "W–Ir": 2.69}, "neighbours": {"W": "4 Ir at 2.69 Å, 4 Rh at 2.70 Å and 4 Cr at 2.72 Å [cuboctahedron]", "Cr": "4 Rh at 2.69 Å, 4 Ir at 2.70 Å and 4 W at 2.72 Å [cuboctahedron]", "Rh": "4 Cr at 2.69 Å, 4 W at 2.70 Å and 4 Ir at 2.72 Å [cuboctahedron]", "Ir": "4 W at 2.69 Å, 4 Cr at 2.70 Å and 4 Rh at 2.72 Å [cuboctahedron]"}, "shortest_distances_of_other_pairs_Å": {"W–W": 3.78, "Cr–Cr": 3.78, "Rh–Rh": 3.78, "Ir–Ir": 3.78}, "lowest_mixture_of_other_formulas": [{"formula": "WRh2", "space_group": "Pnma", "share_of_atoms": 0.375, "formation_energy_eV_per_atom": -0.264, "structure_is_from": "Alexandria"}, {"formula": "CrIr", "space_group": "Pmma", "share_of_atoms": 0.25, "formation_energy_eV_per_atom": -0.249, "structure_is_by_analogy": true}, {"formula": "WIr", "space_group": "Pmma", "share_of_atoms": 0.25, "formation_energy_eV_per_atom": -0.301, "structure_is_from": "the Materials Project"}, {"formula": "Cr", "share_of_atoms": 0.125}], "energy_above_that_mixture_meV_per_atom": 65}, "notes_on_the_results": {"notes": ["The formation energy is relative to bcc W, antiferromagnetic bcc Cr, fcc Rh and fcc Ir."]}, "run_times": {"relaxation_and_ground_state": ["The learned potential PET-OMat, first guess at the structure, which DFT may not use (4 atoms): 9 s on 4 vCPUs (Intel Xeon).", "r²SCAN single point, 2 runs (4 atoms, spin-polarised): 6 s (150 k-points) and 29 s (700 k-points, light settings) on 4 vCPUs (AMD EPYC).", "r²SCAN relaxation, 5 runs (spin-polarised): from 10 s (4 atoms, 686 k-points, 7 steps) to 21 s (4 atoms, 3,718 k-points, 5 steps) on 16 vCPUs (AMD EPYC), summing to 70 s.", "r²SCAN single point, 12 runs (light settings): from 7 s (4 atoms, 700 k-points) to 26 s (8 atoms, 384 k-points, spin-polarised) on 4 vCPUs (AMD EPYC), summing to 3.1 min.", "r²SCAN single point (8 atoms, 9×9×9 k-mesh, spin-polarised): 12 s on 16 vCPUs (AMD EPYC).", "r²SCAN single point with band energies (8 atoms, 9×9×9 k-mesh, bands at 280 k-points, spin-polarised): 46 s on 16 vCPUs (Intel Xeon).", "r²SCAN single point with density of states (8 atoms, 6×6×6 k-mesh, 12×12×12 k-mesh for the density of states, spin-polarised): 14 s on 16 vCPUs (AMD EPYC).", "r²SCAN+SOC single point with density of states (8 atoms, 6×6×6 k-mesh, 12×12×12 k-mesh for the density of states): 37 s on 16 vCPUs (AMD EPYC).", "Together these used 63 vCPU-minutes."]}}